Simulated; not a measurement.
{"formula": "Cr4Mn5Al", "space_group": "P4/mmm", "property": "plasma frequency and Fermi velocity", "method": {"name": "r²SCAN", "program": "The DFT code and BoltzTraP2 26.3.1", "known_error": "In our tests on 28 metals, its plasma frequencies missed the measured ones by 13% in the median and were mostly too high, most of all in the magnets Fe and FeSn, at 1.7 and 2.6 times the measured."}, "notes": ["BoltzTraP2 interpolated the bands from 366 irreducible k-points. The sums over the Fermi surface are at 300 K, without spin–orbit coupling. The plasma frequency is Drude's, unscreened. All electrons are taken to have one mean free path λ, which isn't calculated. Correlations that make electrons heavier are left out.", "These are the figures of the magnetic order that is given, and can change much with that order.", "The remaining notes are on the crystal's structure and ground state.", "r²SCAN puts the magnetic metals Cr, Fe and Co too low in energy beside many of their compounds, so one that has been made can seem unstable, most of all where that element is among its competing phases.", "r²SCAN can give a metal moments that are too large, or that the real one lacks, and can choose the wrong order.", "r²SCAN's large moments on Cr or Mn made several metals' volumes over 5% too large in our tests."], "values": {"plasma_frequency_eV": 3.94, "rms_fermi_velocity_1e5_m_per_s": 3.7, "resistivity_times_mean_free_path_1e-16_ohm_m2": 13.3, "lowest_plasma_frequency_eV": 2.59, "highest_plasma_frequency_eV": 4.46, "resistivity_times_mean_free_path_along_best_axis_1e-16_ohm_m2": 10.5, "resistivity_times_mean_free_path_along_worst_axis_1e-16_ohm_m2": 28.4, "spin_polarisation_of_current_percent": 52}, "structure": {"cell": {"a": 3.06, "c": 15.161}, "sites": [["Cr", "2g", 0, 0, 0.1003], ["Cr", "2g", 0, 0, 0.3013], ["Mn", "1c", 0.5, 0.5, 0], ["Mn", "2h", 0.5, 0.5, 0.2015], ["Mn", "2h", 0.5, 0.5, 0.3965], ["Al", "1b", 0, 0, 0.5]], "relaxed_in": "r²SCAN", "starting_structure": "a calculated one from the Alexandria database"}, "ground_state": {"method": "r²SCAN", "program": "dft", "energy_above_hull_meV_per_atom": 34, "magnetic_order": "ferrimagnetic"}, "notes_on_the_results": {"notes": ["The plasma frequency is 4.46 eV in the ab plane and 2.59 along c, with a root mean square of 3.94.", "The resistivity times λ is 10.5 × 10⁻¹⁶ Ω m² in the ab plane and 28.4 along c, with a harmonic mean of 13.3.", "The mean plasma frequency is 3.43 eV for the majority spin and 1.93 eV for the minority spin, which add in squares. In these sums the two spins have 0.26 and 0.35 states per eV and atom, with root-mean-square velocities of 4.91 and 2.40 × 10⁵ m/s. With one relaxation time, the current's spin polarisation is 52%, in favour of the majority spin."]}, "run_times": {"this_property": ["r²SCAN single point with band energies, 5 runs (10 atoms, 676 k-points, spin-polarised): from 21 s (bands at 63 k-points) to 31 s (bands at 366 k-points) on 16 vCPUs (AMD EPYC), summing to 2.1 min.", "BoltzTraP2, band interpolation and Boltzmann transport, 3 runs (10 atoms, 18 bands): from 12 s (366 irreducible k-points) to 19 s (63 irreducible k-points) on 4 vCPUs (AMD EPYC), summing to 49 s.", "Together these used 37 vCPU-minutes."]}}